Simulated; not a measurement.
{"series": "V on Si's site in ordered SiGe, at each charge, as a scatterer of heat", "what_changes": "the charge", "about": "These values are gathered from the members' own records, and the series may have further members that aren't given here. A pair of members is compared in the methods that have both. The methods disagree on it if two put it in opposite orders, each by more than any stated margin, and it's otherwise too close to tell if one is within that margin. Signs are counted likewise. A percentage is null where the mean size is within the margin. Agreement between methods doesn't show that they're right.", "quantities": [{"quantity": "the thermal resistivity that 1e20 defects per cm³ add at 300 K, in m K/kW", "methods_and_checks": ["Each value is from VASP's force constants in that method, our T-matrix for one defect, and phono3py's Boltzmann equation, with our own sum over the three lowest branches. HSE06 and PBEsol take part of their force constants from r²SCAN, so the three aren't independent. Scattering by free carriers is left out, and for dopants that give them the measured added resistivity is typically four times r²SCAN's. For other impurities r²SCAN's is typically off by a factor of 1.6, either way. Both missed our pass mark of 1.5. Defects nearly always lower the conductivity, so the tally of signs says little here."], "members": [{"member": "a charge of 0", "r²SCAN": 15.5}, {"member": "a charge of −1", "r²SCAN": 11.1, "HSE06": 11.0, "PBEsol": 12.9}]}, {"quantity": "the fall in the conductivity, as a mean over directions, at 300 K with 1e20 defects per cm³, in per cent", "methods_and_checks": ["Each value is from VASP's force constants in that method, our T-matrix for one defect, and phono3py's Boltzmann equation, with our own sum over the three lowest branches. HSE06 and PBEsol take part of their force constants from r²SCAN, so the three aren't independent. Scattering by free carriers is left out, and for dopants that give them the measured added resistivity is typically four times r²SCAN's. For other impurities r²SCAN's is typically off by a factor of 1.6, either way. Both missed our pass mark of 1.5. Defects nearly always lower the conductivity, so the tally of signs says little here."], "members": [{"member": "a charge of 0", "r²SCAN": 66.5}, {"member": "a charge of −1", "r²SCAN": 58.6, "HSE06": 59.5, "PBEsol": 58.1}]}, {"quantity": "the guest's mean stiffness against being moved alone, as a change in per cent from that of the atom that it replaces", "methods_and_checks": ["Each value is from VASP's force constants in that method, our T-matrix for one defect, and phono3py's Boltzmann equation, with our own sum over the three lowest branches. HSE06 and PBEsol take part of their force constants from r²SCAN, so the three aren't independent. Scattering by free carriers is left out, and for dopants that give them the measured added resistivity is typically four times r²SCAN's. For other impurities r²SCAN's is typically off by a factor of 1.6, either way. Both missed our pass mark of 1.5."], "members": [{"member": "a charge of 0", "r²SCAN": -18.0}, {"member": "a charge of −1", "r²SCAN": -7.0, "HSE06": -10.0, "PBEsol": -4.0}]}]}